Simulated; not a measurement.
{"formula": "AgGaO2", "space_group": "R-3m", "property": "orbital make-up of the electronic states", "method": {"name": "r²SCAN, with Löwdin's projections of the states", "program": "our DFT code", "known_error": "In our tests on 61 crystals, our DFT code and VASP agreed within 0.05 eV on a centre and 1 point on a share nine times in ten, but another choice of orbitals often changes a share by 10 to 60% of itself, and typically moves a centre by 0.1 eV, or by 0.3 for an early metal's d and 0.7 for a metal's p."}, "notes": ["Our DFT code projects the states on free atoms' orbitals, made orthogonal by Löwdin's method, and our own script averages over energy, so counts and shares are approximate.", "A shell's centre is the mean energy of the middle 80% of its filled states, over all its element's atoms, and its marks are the means around their 10% and 90% points. Its count includes its share of the bonds, so a formally empty shell has one too.", "What a shell has below the lowest energy that is counted, as in the 2s bands of N, O and F, is left out, so its count can be short.", "Energies are from the valence-band top, and states are counted down to −12 eV, or −17 for Ga 4s. A shell may have gaps between its marks, so its centre is a mean and needn't be a level. Weight in a distant band can pull a mark far out, and the centre too.", "The shares of the highest filled and the lowest empty state are means over any states that are degenerate with them. Those within 0.3 eV can differ, since a flatter band nearby can outweigh that state.", "The remaining notes are on the crystal's structure and ground state.", "r²SCAN puts Cu's and Ag's filled d levels too high, so such a compound's gap is typically 0.8 to 1.5 eV too narrow, and can close."], "caution": "Some of these results are doubtful; see the notes after them.", "values": {"filled_shells": {"Ag 4d": {"electrons_per_atom": 9.7, "centre_eV": -3.28, "lower_mark_eV": -4.8, "upper_mark_eV": -1.5}, "Ga 4s": {"electrons_per_atom": 0.5, "centre_eV": -6.53, "lower_mark_eV": -7.2, "upper_mark_eV": -3.8}, "Ga 4p": {"electrons_per_atom": 0.7, "centre_eV": -4.52, "lower_mark_eV": -6.2, "upper_mark_eV": -2.3}, "O 2p": {"electrons_per_atom": 5.0, "centre_eV": -3.62, "lower_mark_eV": -6.6, "upper_mark_eV": -1.4}}, "shares_within_0.3_eV_of_the_valence_band_top_percent": {"Ag 4d": 50, "O 2p": 41, "the rest": 9}, "shares_within_0.3_eV_of_the_conduction_band_bottom_percent": {"Ag 4d": 21, "Ga 4s": 12, "O 2p": 9, "Ga 4p": 1, "the rest": 57}, "shares_of_the_highest_filled_state_percent": {"Ag 4d": 51, "O 2p": 40, "the rest": 9}, "shares_of_the_lowest_empty_state_percent": {"Ag 4d": 23, "Ga 4s": 14, "O 2p": 4, "the rest": 60}}, "structure": {"cell": {"a": 2.984, "c": 18.626}, "sites": [["Ag", "3a", 0, 0, 0], ["Ga", "3b", 0, 0, 0.5], ["O", "6c", 0, 0, 0.1128]], "relaxed_in": "r²SCAN", "starting_structure": "a calculated one from the Open Quantum Materials Database"}, "ground_state": {"method": "r²SCAN", "program": "our DFT code", "energy_above_hull_meV_per_atom": 0, "magnetic_order": "none"}, "notes_on_the_results": {"notes": ["The rest of the states lies in shells that aren't named, such as most elements' outer s, or in no orbital, as between the atoms. At the conduction-band bottom it is so large that the named shells are a poor description. Most metals' empty p shells aren't projected on, so their neighbours' counts and shares take in part of that weight."]}, "run_times": {"this_property": ["Our DFT code, r²SCAN single point with density of states (4 atoms, 10×10×10 k-mesh, 22×22×22 k-mesh for the density of states): 13 s on 4 vCPUs (AMD EPYC)."]}}